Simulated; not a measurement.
{"material": "amorphous Si₁₀Ge₆Te₄₉Se₃₅", "nominal_atomic_percent": {"Ge": 6.0, "Se": 35.0, "Si": 10.0, "Te": 49.0}, "how_its_cells_were_made": "A learned potential (a NEP) cooled 6 melts of about 100 atoms (starting temperature 1200 K) at 0.7 K/ps, under 0.3 GPa, and another, PET-MAD, annealed them. VASP, in r²SCAN+rVV10 without spin, then relaxed each glass's atoms and volume at 0 K. The melts were cooled under a load, which was chosen to bring six trial glasses near their measured densities. So fast a quench leaves more disorder than a real glass has, and the composition may really crystallise or unmix.", "caution": "Some of these results are doubtful; see the notes after them.", "cell": "Number 4 of 6. One cell's values scatter about the glass's.", "atoms_in_the_cell": {"Ge": 6, "Se": 35, "Si": 10, "Te": 49}, "structure": {"method": "A learned potential's quench, last relaxed in r²SCAN+rVV10 by our DFT code.", "cubic_cell_side_angstrom": 15.033, "positions_angstrom": {"Ge": [[1.41, 1.8, 5.09], [10.53, 4.26, 3.22], [2.89, 2.71, 1.95], [4.68, 3.14, 5.06], [3.71, 5.98, 14.56], [10.99, 1.2, 3.58]], "Se": [[3.34, 4.51, 12.77], [8.54, 4.17, 7.97], [7.44, 0.91, 9.53], [4.92, 2.03, 2.99], [1.63, 11.42, 5.73], [5.79, 1.8, 6.69], [2.3, 12.38, 14.02], [5.01, 1.37, 11.98], [0.87, 1.8, 2.79], [7.7, 4.09, 11.55], [5.86, 7.02, 14.45], [14.62, 13.54, 3.71], [10.39, 9.91, 13.04], [2.83, 1.45, 14.97], [10.84, 2.38, 10.24], [4.8, 4.3, 9.0], [14.42, 1.59, 6.35], [2.49, 3.9, 5.57], [10.82, 15.02, 10.27], [10.65, 6.0, 4.86], [6.25, 3.16, 14.77], [1.82, 9.85, 11.05], [12.54, 2.97, 3.17], [4.56, 10.0, 1.17], [9.03, 2.54, 4.04], [9.3, 7.77, 7.75], [2.92, 0.06, 5.59], [12.27, 10.59, 1.3], [8.59, 0.78, 13.19], [5.13, 10.09, 12.48], [6.05, 5.08, 5.42], [3.0, 13.1, 2.51], [0.97, 10.32, 2.02], [3.75, 13.03, 10.87], [2.41, 7.88, 13.99]], "Si": [[8.61, 2.85, 9.84], [6.97, 2.31, 12.77], [2.73, 11.38, 1.01], [6.34, 3.92, 7.36], [3.21, 11.31, 12.2], [12.34, 10.53, 14.08], [4.28, 2.64, 13.71], [1.29, 11.98, 3.57], [4.48, 8.83, 14.24], [8.69, 14.82, 11.12]], "Te": [[12.51, 12.28, 4.39], [7.89, 12.49, 11.28], [6.89, 11.49, 3.13], [0.09, 14.65, 7.86], [13.67, 7.42, 0.83], [2.83, 5.33, 1.89], [13.57, 8.93, 4.27], [3.21, 7.81, 5.12], [14.39, 5.26, 6.34], [13.44, 9.13, 6.99], [9.66, 11.2, 1.99], [8.11, 13.64, 4.59], [14.25, 8.99, 13.59], [12.99, 4.61, 12.97], [7.44, 9.58, 5.16], [7.13, 7.77, 2.91], [1.44, 1.98, 11.06], [14.91, 5.17, 14.92], [8.38, 12.04, 14.06], [8.0, 12.03, 7.1], [10.8, 14.74, 1.38], [13.75, 1.43, 13.84], [0.9, 4.12, 9.4], [5.5, 13.22, 7.37], [6.37, 13.44, 0.46], [4.01, 10.41, 5.5], [9.64, 8.37, 1.96], [9.48, 4.88, 0.9], [0.39, 11.49, 9.67], [12.05, 13.28, 6.9], [2.43, 7.35, 7.7], [14.5, 6.28, 3.85], [11.67, 4.59, 6.67], [11.27, 3.07, 14.5], [10.57, 0.49, 6.09], [14.21, 0.47, 11.18], [4.71, 6.83, 9.15], [7.79, 0.26, 1.96], [13.65, 14.5, 0.74], [10.63, 6.18, 11.38], [12.8, 7.1, 9.74], [12.86, 11.24, 10.57], [12.78, 12.73, 12.96], [0.11, 6.34, 10.9], [10.8, 9.84, 7.36], [8.73, 7.9, 10.2], [2.66, 0.61, 8.12], [3.99, 11.43, 8.75], [9.99, 7.56, 14.09]]}}, "density": {"method": "The volume that VASP's r²SCAN+rVV10 gave after the learned potential's quench.", "known_error": "It was about 4% under the measured density in 32 chalcogenide glasses and films.", "g_per_cm3": 4.76}, "thermal_conductivity": {"method": "Calculated by the harmonic theory of Allen and Feldman, in r²SCAN+rVV10 without spin, by our plane-wave PAW DFT code. That relaxed the cell's atoms again at its volume, to 0.003 eV/Å, and found its force constants by perturbation theory, at 300 eV and Γ. They were interpolated to 4×4×4 wavevectors, with the long-ranged forces of the Born charges. A mode's diffusivity sums its couplings to the others by the heat flux, and we gave that sum's delta function a Gaussian's standard deviation of 0.33 meV, which is four spacings of the lower half of the modes. The modes have Bose–Einstein statistics, and the structure is frozen at every temperature. Anharmonicity, the long free paths of sound waves, any electrons' heat and a film's interfaces are left out.", "known_error": "It usually reads low, and it failed its check on changes. For about 35 chalcogenide glasses and films at room temperature, it gave a median of about 0.75 of the measured value, and 0.6 to 1.15 for eight in ten. Most bulk selenides read about 0.7, as did Ge₂Sb₂Te₅, the best-measured film, while one laboratory's films and two Te-rich glasses mostly read high. It followed the changes among bulk Ge–Ga–Se glasses, but among like tellurides it did worse than assuming none. Other temperatures are unchecked, and many such glasses soften or crystallise below 600 K.", "at_300_k_w_per_m_k": 0.106, "along_x_y_and_z_at_300_k_w_per_m_k": [0.087, 0.105, 0.126], "by_temperature_w_per_m_k": {"100 K": 0.0999, "150 K": 0.103, "200 K": 0.105, "250 K": 0.106, "300 K": 0.106, "400 K": 0.107, "500 K": 0.107, "600 K": 0.107}}, "dielectric_response": {"method": "Perturbation theory in r²SCAN+rVV10 by our DFT code, on one shifted k-point, with the ions' part from the harmonic modes at Γ. One soft mode can dominate that part in a cell.", "known_error": "These weren't checked against measurements, and defect levels in a quenched cell's gap can inflate them. In 99 chalcogenide cells the electronic constant was a median 6% above that of a method in VASP, and the static one 9%.", "electronic_dielectric_constant": 9.63, "static_dielectric_constant": 15.4, "mean_born_charges_e": {"Ge": 2.27, "Se": -1.25, "Si": 2.41, "Te": 0.12}}, "notes_on_the_results": {"caution": ["Some or all of this glass's cells have partly unmixed, into domains about as wide as a cell. So the values can depend on the cell's size, and needn't be a uniform glass's. "]}, "run_times": ["r²SCAN+rVV10 relaxation, perturbation theory with a field and Allen–Feldman sums in our DFT code (100 atoms): 2,655 s on 16 vCPUs (AMD EPYC)."]}